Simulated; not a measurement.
{"material": "amorphous C₇₃Si₁₆N₁₁ at 3.245 g/cm³", "family": "covalent amorphous films", "design": {"base": "C", "second": "N", "second_percent": 11, "third": "Si", "third_percent": 16, "fourth": null, "fourth_percent": 0, "packing": 103}, "nominal_atomic_percent": {"C": 73.0, "N": 11.0, "Si": 16.0}, "method": "Learned potentials (NEPs) cooled 6 melts of about 99 atoms (starting temperature 4800 to 5000 K) at 10 to 170 K/ps, at the design's density. Of several coolings of each, the amorphous one of lowest energy was annealed by the learned potential PET-MAD. The amorphous ones were 5 from NEP89. r²SCAN+rVV10 then relaxed each glass's atoms at 0 K. Springs hindered gas molecules from forming while it was hot, and where there is Si they also hinder any O from bonding to C or H. The density is an input. So fast a quench leaves far more dangling bonds than a real film has, and the composition may really crystallise or unmix. VASP then calculated the cells in r²SCAN+rVV10 at one k-point, without spin. A cell counts as relaxed if no force is over 0.15 eV/Å. A learned potential proposes how the ions follow a strain or a field, and directions in which it slides are pinned. That can leave one cell's modulus a fifth too high. The moduli are Voigt's averages, an upper bound. Neighbours are counted within 0.4 Å of the sum of their covalent radii but not across four-membered rings, and their means are over the atoms other than hydrogen. The mean bond length averages each kind of bond's median, and leaves out bonds to hydrogen. The formation energy is from the elements' crystals and molecules, whose runs had their own cutoff and k-meshes, with no correction. The electrons' responses are plain r²SCAN's. The spectrum is of independent electrons on a finer mesh, with the empty bands raised by HSE06's shift. The index is at 633 nm, from ε∞ in a finite field, with that spectrum's dispersion. A defect's absorption can pull a cell's index below √ε∞.", "check_against_measurements": {"summary": "Against measurements on deposited films, at their measured densities, this method's mean error, and its root-mean-square error in a change, were: Young's modulus 15% high and 31% (9 cases, and 4 with no value); index 31% high and 76% (10 cases, and 7 with no value); dielectric constant κ 4% low and 23% (13 cases, and 1 with no value). Over amorphous materials of all sorts, they were 1% high and 2% for 50 bond lengths, and 1% high and 13% for 53 coordination numbers. The index did no better than predicting no change. No formation energy or thermal conductivity was compared.", "properties": {"Young's modulus": {"bar": "missed, with an error in a change of 31%, against a bar of 22% and 143% for predicting no change", "least_change_taken_as_resolved": "37%"}, "dielectric constant κ": {"bar": "missed, with an error in a change of 23%, against a bar of 15% and 40% for predicting no change", "least_change_taken_as_resolved": "27%"}, "mean bond length": {"bar": "missed, with an error in a change of 2.7% among films, against a bar of 2% and 22% for predicting no change", "least_change_taken_as_resolved": "4%"}, "mean coordination number": {"bar": "missed, with an error in a change of 13% (15% among films), against a bar of 10% and 69% for predicting no change", "least_change_taken_as_resolved": "17%"}}, "failed": {"refractive index": "an error in a change of 76%, against a bar of 3.5% and 18% for predicting no change"}}, "caution": "Some of these results are doubtful; see the notes after them.", "density_g_per_cm3": {"mean": 3.245, "standard_error": 0.0, "cells": 5}, "youngs_modulus_gpa": {"mean": 498.348, "standard_error": 13.805, "cells": 5}, "mean_coordination": {"mean": 3.722, "standard_error": 0.028, "cells": 5}, "mean_bond_length_angstrom": {"mean": 1.629, "standard_error": 0.005, "cells": 5}, "formation_energy_ev_per_atom": {"mean": 0.347, "standard_error": 0.016, "cells": 5}, "pressure_gpa": {"mean": 14.645, "standard_error": 1.839, "cells": 5}, "reuss_lower_bound_on_youngs_modulus_gpa": 476.268, "neighbours": {"C": {"C": {"number": 3.08, "median_distance_angstrom": 1.506}, "N": {"number": 0.052, "median_distance_angstrom": 1.465}, "Si": {"number": 0.507, "median_distance_angstrom": 1.878}}, "N": {"C": {"number": 0.352, "median_distance_angstrom": 1.465}, "Si": {"number": 2.796, "median_distance_angstrom": 1.728}}, "Si": {"C": {"number": 2.3, "median_distance_angstrom": 1.878}, "N": {"number": 1.888, "median_distance_angstrom": 1.728}, "Si": {"number": 0.3, "median_distance_angstrom": 2.561}}}, "notes_on_the_results": {"known_limit": "A later test found that the cells of amorphous C₇₃Si₁₆N₁₁ at 3.245 g/cm³ (a packing of 103) have partly unmixed. On average, C is 93% of the atoms in a cell's richer half and 50% in the other, where a random mix would give about 80% and 66%. The means over the cells may therefore depend on their size, and needn't be a uniform film's. ", "remarks": ["1 of the 6 melts ended with crystallites or stacked layers, and is left out.", "Cell 3 gave no response to a field. Its gap in r²SCAN is under 0.25 eV, which is too narrow for a finite field.", "Cell 4 gave no response to a field. The electrons didn't reach self-consistency.", "HSE06's highest filled and lowest empty levels at Γ, which may be a defect's, lie 1.40, 0.46, 1.48 eV apart in the cells. It puts the six levels on each side of the gap 0.67 eV further apart, on average, than r²SCAN does."]}, "run_times": ["melt and quenches on learned NEPs in LAMMPS, and an anneal on PET-MAD-S 1.6, 6 runs (97 to 102 atoms): 3,452 to 7,066 s each on 4 vCPUs (AMD EPYC, Intel Xeon).", "r²SCAN+rVV10 relaxation in VASP, 5 runs (97 to 102 atoms): 340 to 660 s each on 16 vCPUs (AMD EPYC).", "r²SCAN response to a field in VASP (97 atoms): 588 s on 16 vCPUs (AMD EPYC).", "r²SCAN+rVV10 force constants in VASP (97 atoms): 443 s on 16 vCPUs (AMD EPYC).", "r²SCAN+rVV10 elastic constants in VASP, 5 runs (97 to 102 atoms): 349 to 713 s each on 16 vCPUs (AMD EPYC, Intel Xeon).", "HSE06 levels in VASP, 3 runs (97 to 102 atoms): 55 to 61 s each on 16 vCPUs (AMD EPYC).", "r²SCAN optical spectrum in VASP, 3 runs (97 to 102 atoms): 165 to 375 s each on 16 vCPUs (AMD EPYC, Intel Xeon).", "r²SCAN response to a field in VASP, with no result, 2 runs: 30 to 3,267 s each on 16 vCPUs (AMD EPYC)."]}